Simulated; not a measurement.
{"formula": "C13H16O2", "space_group": "P-1", "property": "relaxed structure and formation energy", "method": {"name": "r²SCAN+rVV10", "program": "dft", "known_error": "On molecular and organic crystals with hydrogen in our tests, none with a Hubbard U, it put 14 formation energies 0.1 eV per atom below their measured enthalpies, and made volumes 5% too small, on average. Its competing phases and elements may have used any of our builds. Put on one zero, their energies agreed within 0.13 meV per atom in nine of ten, but about one magnetic run in fifty ended in another state."}, "notes": ["The hull is built from a list of measured and predicted phases of these elements, in the same method. Most of those were relaxed by a learned potential and then loosely by DFT, which in a few left the potential's cell as it was.", "The formation energy leaves out zero-point energy, which matters with so much hydrogen.", "The cohesive energy is relative to free atoms, and not to free molecules.", "An organic compound can lie far above the hull and still keep, since its bonds change only over high barriers.", "The groups are judged by their atoms' distances, and leave out bonds to metals.", "A label such as C1 counts that element's sites, in the structure's order.", "The formation energy is relative to graphite, H₂ molecules and O₂ molecules.", "Our list of phases has no other structure of this formula, so none was compared.", "In a crystal of molecules, the gap in r²SCAN+rVV10 was typically 35 to 45% narrower than by G₀W₀ in our tests."], "values": {"formation_energy_eV_per_atom": -0.121, "energy_above_hull_meV_per_atom": 210, "cohesive_energy_eV_per_atom": 4.74, "band_gap_eV": 2.76, "gap_is_direct": false, "least_direct_gap_eV": 2.88, "density_g_per_cm3": 1.38, "volume_Å3_per_atom": 7.94, "magnetic_order": "none", "covalent_groups_of_non_metals_per_formula_unit": {"C13H16O2": 1}, "dimensions_of_bonding": 0, "is_polar": false, "nearest_neighbours_Å": {"C–H": 1.09, "C–C": 1.34, "C–O": 1.41}, "neighbours": {"C1, C3, C5 and C6": "3 C at 1.34 to 1.53 Å", "C2": "2 O at 1.41 and 1.42 Å and 2 C at 1.51 and 1.53 Å", "C4 and C10": "2 H at 1.09 to 1.10 Å (110° apart), 1 O at 1.44 Å and 1 C at 1.54 Å (O–C–C 104°)", "C7, C8, C9, C11, C12 and C13": "2 H at 1.09 to 1.10 Å (106 to 107° apart) and 2 C at 1.48 to 1.56 Å (C–C–C 102 to 108°)", "H1, H2, H3, H4, H5, H6, H7, H8, H9, H10, H11, H12, H13, H14, H15 and H16": "1 C at 1.09 to 1.10 Å", "O1 and O2": "2 C at 1.41 to 1.44 Å (105 to 106° apart)"}, "lowest_mixture_of_other_formulas": [{"formula": "CH4", "space_group": "I-43m", "share_of_atoms": 0.484, "formation_energy_eV_per_atom": -0.258, "structure_is_from": "the Materials Project"}, {"formula": "C", "share_of_atoms": 0.323}, {"formula": "H2O", "space_group": "R-3", "share_of_atoms": 0.194, "formation_energy_eV_per_atom": -1.067, "structure_is_from": "the Materials Project"}], "energy_above_that_mixture_meV_per_atom": 210}, "structure": {"cell": {"a": 5.766, "b": 7.526, "c": 11.662, "alpha": 79.23, "beta": 81.88, "gamma": 89.39}, "sites": [["C", "2i", 0.0688, 0.2187, 0.3437], ["C", "2i", 0.0651, 0.8042, 0.8333], ["C", "2i", 0.0862, 0.1192, 0.259], ["C", "2i", 0.0837, 0.7282, 0.0296], ["C", "2i", 0.1037, 0.6378, 0.6803], ["C", "2i", 0.187, 0.6498, 0.7803], ["C", "2i", 0.2198, 0.4955, 0.6199], ["C", "2i", 0.2255, 0.1545, 0.4339], ["C", "2i", 0.2449, 0.963, 0.2769], ["C", "2i", 0.2824, 0.8632, 0.9701], ["C", "2i", 0.3511, 0.9912, 0.3881], ["C", "2i", 0.3806, 0.522, 0.8063], ["C", "2i", 0.3862, 0.406, 0.7079], ["H", "2i", -0.012, 0.7664, 0.1086], ["H", "2i", 0.0952, 0.3978, 0.6031], ["H", "2i", 0.1287, 0.1148, 0.5229], ["H", "2i", 0.1457, 0.5896, 0.0502], ["H", "2i", 0.1478, 0.834, 0.2916], ["H", "2i", 0.29, 0.9778, 0.0143], ["H", "2i", 0.316, 0.5544, 0.5332], ["H", "2i", 0.3308, 0.8698, 0.4567], ["H", "2i", 0.3507, 0.2601, 0.4393], ["H", "2i", 0.3269, 0.2677, 0.7465], ["H", "2i", 0.3507, 0.4382, 0.8947], ["H", "2i", 0.3822, 0.9606, 0.2025], ["H", "2i", 0.453, 0.7977, 0.962], ["H", "2i", 0.4356, 0.6031, 0.3366], ["H", "2i", 0.453, 0.4046, 0.1999], ["H", "2i", 0.4613, 0.9804, 0.6359], ["O", "2i", 0.075, 0.2578, 0.0559], ["O", "2i", 0.2197, 0.9336, 0.8556]], "relaxed_in": "r²SCAN+rVV10", "before_relaxation": {"source": "a measured one from the Crystallography Open Database", "space_group": "P-1", "cell": {"a": 5.904, "b": 7.636, "c": 11.83, "alpha": 78.48, "beta": 82.75, "gamma": 88.56}, "sites": [["C", "2i", 0.0678, 0.2217, 0.3407], ["C", "2i", 0.0699, 0.7996, 0.8332], ["C", "2i", 0.0811, 0.1249, 0.2586], ["C", "2i", 0.0905, 0.7313, 0.0276], ["C", "2i", 0.1031, 0.6351, 0.6837], ["C", "2i", 0.1872, 0.6464, 0.7819], ["C", "2i", 0.2195, 0.4967, 0.6243], ["C", "2i", 0.2241, 0.1566, 0.4305], ["C", "2i", 0.2408, 0.9704, 0.2764], ["C", "2i", 0.2802, 0.8624, 0.9683], ["C", "2i", 0.346, 0.9958, 0.386], ["C", "2i", 0.3788, 0.5218, 0.8071], ["C", "2i", 0.3861, 0.4093, 0.7112], ["H", "2i", 0.0136, 0.7674, 0.0988], ["H", "2i", 0.1091, 0.4084, 0.6127], ["H", "2i", 0.1374, 0.1179, 0.5084], ["H", "2i", 0.1519, 0.6089, 0.0487], ["H", "2i", 0.1582, 0.8553, 0.2905], ["H", "2i", 0.2863, 0.962, 0.0102], ["H", "2i", 0.3034, 0.5516, 0.5481], ["H", "2i", 0.3242, 0.8862, 0.4471], ["H", "2i", 0.3349, 0.2502, 0.4337], ["H", "2i", 0.3389, 0.2847, 0.7461], ["H", "2i", 0.3485, 0.4456, 0.8856], ["H", "2i", 0.3594, 0.976, 0.2087], ["H", "2i", 0.4303, 0.8016, 0.9656], ["H", "2i", 0.457, 0.5925, 0.3295], ["H", "2i", 0.4762, 0.4127, 0.1988], ["H", "2i", 0.4882, 0.9804, 0.6337], ["O", "2i", 0.064, 0.2599, 0.0576], ["O", "2i", 0.2218, 0.9269, 0.8533]]}}, "measured": ["Measured at 100 K: a = 5.904 Å, b = 7.636 Å, c = 11.830 Å, α = 78.48°, β = 82.75° and γ = 88.56° (Journal of Organic Chemistry, 2011; COD 4026583). The relaxed volume is 5.1% smaller. In the measured cell, the relaxed fractional coordinates put every atom but H within 0.07 Å of its measured place, and every H within 0.20 Å. A measured place of H is often rough, above all where it was found with X-rays, which hardly see H and put it too near the atom that it is bonded to."], "notes_on_the_results": {"notes": ["DFT reaches this structure both by itself and after a learned potential has taken the relaxation's first steps. No distortion of lower symmetry was looked for, except any that an order of spins or orbitals brings, so the crystal may be unstable against one.", "Its volume ends 5% smaller than in the measured structure from which it began. The calculation leaves out thermal and zero-point expansion.", "The strongest bonds, judged by their lengths, form separate C₁₃H₁₆O₂ groups, and the shortest contact between those is H–H at 2.26 Å. Between atoms other than H it is C–O at 3.28 Å.", "No moments survive from a start with parallel spins.", "The band gap is indirect, from the zone-boundary point k = (0, 0.5, 0) to a point near k = (0.47, 0.44, 0.7). The least direct gap lies at a point near k = (0.04, −0.39, 0). Here k is in the reciprocal axes of the conventional cell."]}, "run_times": {"relaxation_and_ground_state": ["The learned potential PET-MAD, first guess at the structure, which DFT may not use (62 atoms): 45 s on 4 vCPUs (AMD EPYC).", "r²SCAN+rVV10 single point, 2 runs (62 atoms, 24 k-points, spin-polarised): 14 to 15 s each on 16 vCPUs (AMD EPYC).", "r²SCAN+rVV10 relaxation, 4 runs (62 atoms): from 15 s (18 k-points, 7 steps) to 34 s (24 k-points, 13 steps) on 16 vCPUs (AMD EPYC), summing to 94 s.", "r²SCAN+rVV10 single point with band energies, 3 runs (62 atoms, 24 k-points): from 9 s (bands at 15 k-points) to 27 s (bands at 107 k-points) on 16 vCPUs (AMD EPYC), summing to 55 s.", "Together these used 50 vCPU-minutes."]}}